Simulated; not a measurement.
{"formula": "CaYbNBr", "space_group": "R3m", "property": "a calculation that gave no result", "of": {"calculation": "an absorption spectrum with spin–orbit coupling", "settings": {"gap": "HSE06", "wavelength": 589, "thickness": 500}}, "method": {"name": "an absorption spectrum with spin–orbit coupling, for the crystal as relaxed in r²SCAN", "program": "dft"}, "notes": ["The remaining notes are on the crystal's structure and ground state.", "r²SCAN binds trivalent Yb too weakly, by about 0.6 eV for each Yb atom beyond its usual error, and divalent YbCl₂ by 0.4, in our tests against measurement. It also puts Yb's filled 4f levels too high, which narrows the gap of a compound of divalent Yb or closes it.", "The ground state's two gaps alone don't show whether spin–orbit coupling has inverted the bands."], "caution": "The crystal's structure or ground state is in some doubt; see the notes after the results.", "structure": {"cell": {"a": 3.66, "c": 20.568}, "sites": [["Ca", "3a", 0, 0, 0], ["Yb", "3a", 0, 0, 0.4524], ["N", "3a", 0, 0, 0.7296], ["Br", "3a", 0, 0, 0.2269]], "relaxed_in": "r²SCAN", "starting_structure": "a calculated one from the Open Quantum Materials Database"}, "ground_state": {"method": "r²SCAN", "program": "dft", "energy_above_hull_meV_per_atom": 32, "magnetic_order": "none"}, "notes_on_the_results": {"notes": ["With spin–orbit coupling r²SCAN's bands have no gap, against 0.10 eV without it, and a metal's spectrum with the coupling hasn't been set up here.", "The remaining notes are on the crystal's structure and ground state.", "In r²SCAN, a gap as narrow as this crystal's is often half the real one, or less."]}, "run_times": {"this_calculation": ["r²SCAN+SOC single point with band energies (4 atoms, 242 k-points, with a search for the band edges over many further k-points): 6 s on 16 vCPUs (Intel Xeon)."]}}